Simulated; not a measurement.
{"formula": "Ti3Pt4Sb4", "space_group": "I-42m", "property": "Seebeck coefficient against doping and temperature", "of": {"carriers": "electrons"}, "method": {"name": "Boltzmann equation at a constant relaxation time, on r²SCAN's bands with spin–orbit coupling", "program": "The DFT code and BoltzTraP2 26.3.1", "known_error": "In our tests on 18 doped crystals with gaps under 1 eV in r²SCAN, it missed 76 measured coefficients by 24 μV/K in the median, and nine in ten by under 100."}, "notes": ["BoltzTraP2 interpolated the bands from 125 k-points that symmetry leaves distinct, and misses further points near the edges by about 1 meV.", "In an intermetallic compound of a transition metal, HSE06 can make the gap far too wide.", "Each mass is that of one parabolic band with as many electrons and the same conductivity or Seebeck coefficient. Those are of the electrons alone, and count the undoped crystal's own among them.", "The values without an axis are for grains of all orientations side by side.", "While one sign of carrier conducts, the coefficient depends on how the relaxation time changes with energy, and not on its length. The second set of values has scattering in proportion to the density of states, which in doped crystals missed measurements by more, nearly always falling short, and sometimes had the wrong sign.", "Doping only moves the Fermi level in the static crystal's bands, which is crude at 10²¹ per cm³. Phonon drag and polarons are left out, and whether the crystal can be so doped or so heated isn't calculated."], "caution": "Some of these results are doubtful; see the notes after them.", "structure": {"cell": {"a": 6.207, "c": 12.18}, "sites": [["Ti", "2a", 0, 0, 0], ["Ti", "4d", 0, 0.5, 0.25], ["Pt", "8i", 0.2319, 0.2319, 0.1309], ["Sb", "4c", 0, 0.5, 0], ["Sb", "4e", 0, 0, 0.2684]], "relaxed_in": "r²SCAN", "starting_structure": "a calculated one from the Open Quantum Materials Database"}, "values": {"net_doping_per_cm3": [1e+18, 1e+19, 1e+20, 1e+21], "seebeck_coefficient_microvolt_per_K": {"300 K": [-496, -301, -137, -75], "600 K": [-634, -442, -259, -130], "900 K": [-81, -477, -341, -177]}, "seebeck_coefficient_with_scattering_by_density_of_states_microvolt_per_K": {"300 K": [-426, -233, -66, -3], "600 K": [-530, -334, -146, -17], "900 K": [-312, -394, -219, -56]}, "seebeck_coefficient_by_axis_microvolt_per_K": {"a": {"300 K": [-499, -305, -144, -80], "600 K": [-645, -453, -270, -136], "900 K": [-53, -481, -351, -183]}, "c": {"300 K": [-491, -296, -127, -63], "600 K": [-616, -422, -238, -118], "900 K": [-143, -468, -322, -162]}}, "conductivity_over_relaxation_time_1e18_per_ohm_m_s": {"300 K": [0.025, 0.25, 2.2, 14], "600 K": [0.018, 0.18, 1.7, 12], "900 K": [0.053, 0.14, 1.2, 9.7]}, "conductivity_over_relaxation_time_by_axis_1e18_per_ohm_m_s": {"a": {"300 K": [0.022, 0.22, 2.0, 15], "600 K": [0.017, 0.17, 1.6, 13], "900 K": [0.055, 0.13, 1.2, 10]}, "c": {"300 K": [0.031, 0.31, 2.7, 13], "600 K": [0.021, 0.2, 1.9, 11], "900 K": [0.049, 0.14, 1.2, 9.0]}}, "undoped_seebeck_coefficient_microvolt_per_K": {"600 K": 46, "900 K": 74}, "undoped_seebeck_coefficient_with_scattering_by_density_of_states_microvolt_per_K": {"600 K": -433, "900 K": -228}, "undoped_seebeck_coefficient_by_axis_microvolt_per_K": {"a": {"600 K": 130, "900 K": 102}, "c": {"600 K": -143, "900 K": 7}}, "undoped_conductivity_over_relaxation_time_1e18_per_ohm_m_s": {"600 K": 0.0017, "900 K": 0.053}, "undoped_conductivity_over_relaxation_time_by_axis_1e18_per_ohm_m_s": {"a": {"600 K": 0.0018, "900 K": 0.055}, "c": {"600 K": 0.0016, "900 K": 0.047}}, "undoped_carriers_of_each_sign_per_cm3": {"600 K": 4.6e+16, "900 K": 1.9e+18}, "fermi_level_above_the_conduction_band_bottom_eV": {"300 K": [-0.08, -0.02, 0.06, 0.2], "600 K": [-0.24, -0.12, 0.01, 0.17], "900 K": [-0.38, -0.27, -0.09, 0.12]}, "conductivity_mass_in_electron_masses": {"300 K": [1.1, 1.1, 1.3, 2.0], "600 K": [1.5, 1.5, 1.7, 2.3], "900 K": [2.2, 2.2, 2.3, 2.9]}, "seebeck_mass_in_electron_masses": {"300 K": [1.0, 1.0, 1.2, 2.6], "600 K": [1.5, 1.6, 1.7, 2.5], "900 K": [2.1, 2.1, 2.2, 2.6]}, "highest_power_factor_over_relaxation_time_1e10_W_per_m_K2_s": {"300 K": 8.1, "600 K": 21, "900 K": 30}, "doping_at_that_power_factor_per_cm3": {"300 K": 1e+21, "600 K": 1e+21, "900 K": 1e+21}, "seebeck_coefficient_at_that_power_factor_microvolt_per_K": {"300 K": -75, "600 K": -130, "900 K": -177}, "with_a_coefficient_of_at_least_100_microvolt_per_K": {"highest_power_factor_over_relaxation_time_1e10_W_per_m_K2_s": {"300 K": 5.1}, "doping_at_that_power_factor_per_cm3": {"300 K": 3e+20}, "seebeck_coefficient_at_that_power_factor_microvolt_per_K": {"300 K": -100}}, "gap_of_these_bands_eV": 0.86}, "ground_state": {"method": "r²SCAN", "program": "dft", "energy_above_hull_meV_per_atom": 0, "magnetic_order": "none"}, "notes_on_the_results": {"notes": ["The undoped crystal's own electrons and holes change the coefficient by 10 μV/K or more up to 10¹⁹ per cm³ at 900 K, and the second set's often at heavier doping and lower temperature too. Those values hang on the gap, and on giving electrons and holes the same relaxation time. HSE06 gives these bands a gap of 1.37 eV.", "The bands have a gap of 0.86 eV, against a gap of 0.90 eV without spin–orbit coupling.", "Within 0.3 eV of their bottom, the conduction bands have minima at the zone-boundary point k = (0, 0, 1) (one valley), at the zone-boundary point k = (0, 0, 1) (one valley, 0.15 eV higher) and at the zone-boundary point k = (0, 0, 1) (one valley, 0.20 eV higher). Here k is in the reciprocal axes of the conventional cell. Valleys with a barrier of under 15 meV between them count as one.", "The undoped values hang on the gap, and the coefficient above all on the assumption that electrons and holes have the same relaxation time. At 600 and 900 K the two sets disagree even in its sign, so the bands alone don't settle it. At 600 K they hold only for a perfect crystal, since a real one's defects can outnumber so few carriers. At 300 K the gap is too wide for the sums to give them.", "The highest power factor is sought among the dopings of 10¹⁷ to 10²¹ per cm³ that give the coefficient the carriers' own sign, and leave the Fermi level within 0.5 eV of the gap. At 300, 600 and 900 K it is still rising at one of those limits. At 300 K its coefficient is under 100 μV/K in size, so the carriers' own conduction of heat would leave a poor thermoelectric.", "The remaining notes are on the crystal's structure and ground state.", "Without spin–orbit coupling, a narrow gap in r²SCAN of a compound of Sb, Te, Hg or Tl can be too wide as well as too narrow."]}, "run_times": {"this_property": ["r²SCAN+SOC single point with band energies, 3 runs (11 atoms, 75 k-points): from 20 s (bands at 27 k-points) to 59 s (bands at 117 k-points) on 16 vCPUs, summing to 1.7 min.", "BoltzTraP2, band interpolation and Boltzmann transport (11 atoms, 34 bands, 125 irreducible k-points): 10 s on 4 vCPUs (Intel Xeon).", "BoltzTraP2, band interpolation and search for valleys (11 atoms, 34 bands, 125 irreducible k-points): 3 s on 4 vCPUs (Intel Xeon).", "Together these used 28 vCPU-minutes."]}}